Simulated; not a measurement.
{"formula": "MgMn10N8", "space_group": "C2/m", "property": "orbital make-up of the electronic states", "method": {"name": "r²SCAN, with Löwdin's projections of the states", "program": "our DFT code", "known_error": "In our tests on 61 crystals, our DFT code and VASP agreed within 0.05 eV on a centre and 1 point on a share nine times in ten, but another choice of orbitals often changes a share by 10 to 60% of itself, and typically moves a centre by 0.1 eV, or by 0.3 for an early metal's d and 0.7 for a metal's p."}, "notes": ["Our DFT code projects the states on free atoms' orbitals, made orthogonal by Löwdin's method, and our own script averages over energy, so counts and shares are approximate.", "A shell's centre is the mean energy of the middle 80% of its filled states, over all its element's atoms, and its marks are the means around their 10% and 90% points. Its count includes its share of the bonds, so a formally empty shell has one too.", "What a shell has below the lowest energy that is counted, as in the 2s bands of N, O and F, is left out, so its count can be short.", "Energies are from the Fermi level, and states are counted down to −12 eV. A shell may have gaps between its marks, so its centre is a mean and needn't be a level. Weight in a distant band can pull a mark far out, and the centre too.", "Densities of states are of both spins, and are converged to about 5%, except beside narrow peaks and in dips. Those at the Fermi level are averaged over about 0.1 eV, so beside a steep edge they take in its tail.", "The rest of the states lies in shells that aren't named, such as most elements' outer s, or in no orbital, as between the atoms. Most metals' empty p shells aren't projected on, so their neighbours' counts and shares take in part of that weight.", "The remaining notes are on the crystal's structure and ground state.", "r²SCAN can give a metal moments that are too large, or that the real one lacks, and can choose the wrong order.", "r²SCAN's large moments on Mn made several metals' volumes over 5% too large in our tests."], "caution": "The crystal's structure or ground state is in some doubt; see the notes after the results.", "structure": {"cell": {"a": 14.79, "b": 4.185, "c": 6.604, "beta": 106.37}, "sites": [["Mg", "2a", 0, 0, 0], ["Mn", "4i", 0.0931, 0, 0.4588], ["Mn", "4i", 0.182, 0, 0.9172], ["Mn", "4i", 0.2746, 0, 0.3557], ["Mn", "4i", 0.3572, 0, 0.8058], ["Mn", "4i", 0.4553, 0, 0.2775], ["N", "4i", 0.0482, 0, 0.7228], ["N", "4i", 0.1401, 0, 0.2002], ["N", "4i", 0.3203, 0, 0.0798], ["N", "4i", 0.4041, 0, 0.5477]], "relaxed_in": "r²SCAN", "starting_structure": "a calculated one from the Alexandria database"}, "values": {"filled_shells": {"Mn 3d": {"electrons_per_atom": 5.3, "centre_eV": -3.69, "lower_mark_eV": -6.4, "upper_mark_eV": -1.5}, "N 2p": {"electrons_per_atom": 4.4, "centre_eV": -5.3, "lower_mark_eV": -7.5, "upper_mark_eV": -2.1}}, "states_at_the_fermi_level_per_eV_per_atom": 0.35, "mean_states_per_eV_per_atom_in_ranges_from_the_fermi_level": {"−1.5 to 0 eV": 0.27, "−0.3 to 0 eV": 0.33, "0 to 0.3 eV": 0.39, "0 to 1.5 eV": 0.53}, "shares_at_the_fermi_level_percent": {"Mn 3d": 70, "N 2p": 17, "the rest": 13}, "states_at_the_fermi_level_per_eV_per_atom_of_its_element": {"Mn 3d": 0.46, "N 2p": 0.15}}, "ground_state": {"method": "r²SCAN", "program": "our DFT code", "energy_above_hull_meV_per_atom": 66, "magnetic_order": "antiferromagnetic"}, "notes_on_the_results": {"notes": ["Within 1.5 eV of the Fermi level the density of states, per eV and atom and averaged over about 0.1 eV, is highest (0.94) at the upper end of that range. Within 1.5 eV of the Fermi level it is lowest (0.22) at −0.70 eV.", "The remaining notes are on the crystal's structure and ground state.", "Without a U, r²SCAN may turn an insulating nitride with moments into a metal: in our tests HSE06 opened a gap of over 0.3 eV in 12 of 40 such metals."]}, "run_times": {"this_property": ["Our DFT code, r²SCAN single point with density of states (38 atoms, 9×9×9 k-mesh, 16×16×16 k-mesh for the density of states, spin-polarised): 62 min on 16 vCPUs (AMD EPYC)."]}}